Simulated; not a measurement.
{"subject": "Segregation of Pt to the coincidence interface of Cu(111) with Ru(0001)", "series": ["Guests at the coincidence interface of Cu(111) with Ru(0001), in which the guest changes", "Pt at the interfaces of Cu (fcc), in which the other material or the faces that meet changes"], "method": "Plane-wave PAW r²SCAN, at a cutoff of 570 eV, with no spin–orbit coupling, zero-point energy or entropy. The periodic cell has 139 sites and one guest for every 0.72 nm² of the interface, 9.1 Å from its images. Its size is fixed, and its second interface, whose atoms are held, is 14.7 Å away across the Cu. The learned potential PET-MAD proposed forms at the interface from 25 starts. r²SCAN relaxed 10 of those forms, mostly the likeliest to be lowest. The perfect crystal, in a cell of 108 sites, was searched likewise. The starts had the guest both on sites and in holes, and an atom that it replaces goes to the perfect crystal. A guest beside a vacancy wasn't tried, and a large one may lie lower there. Nor was it tried on the sites of the Ru or inside that, where it may lie lower. Relaxations ran to 0.015 eV/Å, looser than the program's default, on 6 k-points with a Gaussian smearing of 0.25 eV. Each energy is a single point on 35 k-points, at a smearing of 0.15 eV, with a search for lower electronic states, extrapolated to no smearing. In those the program solves a few k-points and interpolates to the rest, which isn't its default, and the search's trials take a coarser mesh. The other cells' meshes are about as dense. The other methods are such single points on r²SCAN's lowest structures, scaled to their own volume of Cu: PBEsol (360 eV, lengths × 0.9964) and RPBE (360 eV, lengths × 1.0269). Neighbours are an element's atoms up to 1.25 times as far as its nearest. A segregation energy is a form's energy less that of the guest's lowest form in the perfect crystal, so a negative one means that the interface binds it. Whether the guest would dissolve or precipitate isn't tested.", "known_errors": "In our tests on 6 cases at interfaces, twice the area moved the lowest segregation energy by 0.04 eV on average (8% of the mean size, and at most 0.11 eV), and the change in the work of separation by 0.07 eV on average (8% of the mean size, and at most 0.18 eV). Harder searches on other potentials found a form over 0.05 eV lower, in the bulk or at the interface, in none of 20 random cases, and on the faces in 4 of 20. None of those tests had a compound wire or SiO2. ", "lab_check": "Too few measurements could be compared to pass or fail our segregation energies at interfaces. Against the only one, a loosely measured enthalpy at Al's interface with Al₂O₃, r²SCAN bound the guest too weakly, by 57% of the measured size.", "clean_interface": {"method": "r²SCAN", "surface_cells_of_wire_and_partner": [13, 12], "angle_between_their_shortest_lattice_vectors_deg": 16.1, "wire_strain_percent": 0, "partner_principal_strains_percent": [-2.7, -2.7], "wire_thickness_A": 14.7, "partner_thickness_A": 8.7, "wire_atoms_in_a_full_layer": 13, "wire_atoms_added_at_the_interface": 0, "wires_outer_layers": [{"atoms": 13, "spacing_from_the_partners_first_layer_A": 2.29}], "pairs_across_the_interface": {"Cu-Ru": {"shortest_A": 2.47, "within_3.34_A": {"pairs_per_nm2": 58.4, "mean_A": 2.85}}}, "work_of_separation_J_m2": 3.27, "work_of_parting_one_layer_within_the_wire_J_m2": 3.22, "found_by": "learned potentials' searches over translations and the number of the wire's atoms, with the lowest forms relaxed in r²SCAN. The orientation and termination were chosen, and the interface was kept sharp."}, "in_the_perfect_crystal": [{"form": "in place of Cu", "r²SCAN": {"site_without_the_guest": {"neighbours": "12 Cu at a mean 2.53 Å", "Voronoi_volume_A3": 11.4}, "guest_to_neighbours_A": {"Cu": [2.57, 2.57, 2.57, 2.57, 2.57, 2.58, 2.58, 2.58, 2.58, 2.58, 2.58, 2.58]}, "guest_Voronoi_volume_A3": 12.1, "largest_move_of_the_host_A": 0.05, "guest_Bader_charge_e": -0.74}}], "at_the_interface": [{"form": "in place of Cu, 3.2 Å from the plane", "such_places_per_nm2": 4.17, "r²SCAN": {"site_without_the_guest": {"neighbours": "12 Cu at a mean 2.53 Å", "Voronoi_volume_A3": 11.4}, "guest_to_neighbours_A": {"Cu": [2.55, 2.55, 2.56, 2.56, 2.56, 2.57, 2.57, 2.58, 2.58, 2.59, 2.59, 2.62]}, "guest_Voronoi_volume_A3": 12.1, "largest_move_of_the_host_A": 0.07, "guest_Bader_charge_e": -0.74, "segregation_energy_eV": 0.04}}, {"form": "in place of Cu, 3.2 Å from the plane", "such_places_per_nm2": 4.17, "r²SCAN": {"site_without_the_guest": {"neighbours": "12 Cu at a mean 2.54 Å", "Voronoi_volume_A3": 11.5}, "guest_to_neighbours_A": {"Cu": [2.55, 2.56, 2.56, 2.57, 2.58, 2.58, 2.58, 2.59, 2.59, 2.6, 2.6, 2.6]}, "guest_Voronoi_volume_A3": 12.1, "largest_move_of_the_host_A": 0.08, "guest_Bader_charge_e": -0.74, "segregation_energy_eV": 0.04}}, {"form": "in place of Cu, 1.1 Å from the plane", "such_places_per_nm2": 4.17, "r²SCAN": {"site_without_the_guest": {"neighbours": "9 Cu at a mean 2.54 Å and 3 Ru at a mean 2.73 Å", "Voronoi_volume_A3": 12.2}, "guest_to_neighbours_A": {"Cu": [2.49, 2.55, 2.58, 2.59, 2.6, 2.61, 2.62, 2.62, 2.62], "Ru": [2.63, 2.76, 2.84]}, "guest_Voronoi_volume_A3": 12.8, "largest_move_of_the_host_A": 0.16, "guest_Bader_charge_e": -0.7, "segregation_energy_eV": 0.05}}, {"form": "in place of Cu, 3.2 Å from the plane", "such_places_per_nm2": 4.17, "r²SCAN": {"site_without_the_guest": {"neighbours": "12 Cu at a mean 2.53 Å", "Voronoi_volume_A3": 11.4}, "guest_to_neighbours_A": {"Cu": [2.54, 2.55, 2.56, 2.56, 2.57, 2.57, 2.58, 2.58, 2.59, 2.6, 2.61, 2.61]}, "guest_Voronoi_volume_A3": 12.1, "largest_move_of_the_host_A": 0.12, "guest_Bader_charge_e": -0.73, "segregation_energy_eV": 0.06}}, {"form": "in place of Cu, 3.2 Å from the plane", "such_places_per_nm2": 4.17, "r²SCAN": {"site_without_the_guest": {"neighbours": "12 Cu at a mean 2.53 Å", "Voronoi_volume_A3": 11.4}, "guest_to_neighbours_A": {"Cu": [2.51, 2.54, 2.55, 2.56, 2.56, 2.57, 2.57, 2.57, 2.59, 2.6, 2.61, 2.63]}, "guest_Voronoi_volume_A3": 12.0, "largest_move_of_the_host_A": 0.07, "guest_Bader_charge_e": -0.74, "segregation_energy_eV": 0.07}}, {"form": "in place of Cu, 1.1 Å from the plane", "such_places_per_nm2": 1.39, "r²SCAN": {"site_without_the_guest": {"neighbours": "9 Cu at a mean 2.54 Å and 3 Ru at a mean 2.68 Å", "Voronoi_volume_A3": 12.0}, "guest_to_neighbours_A": {"Cu": [2.53, 2.54, 2.54, 2.58, 2.58, 2.59, 2.62, 2.62, 2.62], "Ru": [2.71, 2.71, 2.72]}, "guest_Voronoi_volume_A3": 12.6, "largest_move_of_the_host_A": 0.1, "guest_Bader_charge_e": -0.71, "segregation_energy_eV": 0.07}}, {"form": "in place of Cu, 3.3 Å from the plane (the tightest site)", "such_places_per_nm2": 1.39, "r²SCAN": {"site_without_the_guest": {"neighbours": "12 Cu at a mean 2.52 Å", "Voronoi_volume_A3": 11.3}, "guest_to_neighbours_A": {"Cu": [2.54, 2.55, 2.55, 2.56, 2.57, 2.57, 2.57, 2.57, 2.57, 2.59, 2.59, 2.6]}, "guest_Voronoi_volume_A3": 12.0, "largest_move_of_the_host_A": 0.09, "guest_Bader_charge_e": -0.74, "segregation_energy_eV": 0.1}}, {"form": "in place of Cu, 1.2 Å from the plane (the roomiest site)", "such_places_per_nm2": 4.17, "r²SCAN": {"site_without_the_guest": {"neighbours": "9 Cu at a mean 2.52 Å and 1 Ru at a mean 2.47 Å", "Voronoi_volume_A3": 12.2}, "guest_to_neighbours_A": {"Cu": [2.51, 2.53, 2.55, 2.56, 2.57, 2.57, 2.61, 2.64, 2.66], "Ru": [2.52, 3.14]}, "guest_Voronoi_volume_A3": 13.0, "largest_move_of_the_host_A": 0.15, "guest_Bader_charge_e": -0.66, "segregation_energy_eV": 0.14}}], "lowest_form": {"segregation_energy_eV": {"r²SCAN": 0.04, "PBEsol": 0.04, "RPBE": -0.02}, "agreement": "In r²SCAN, PBEsol and RPBE the value is within 0.05 eV of zero."}, "cohesion": {"method": "The cell is parted between its two materials by 13 Å of vacuum, with a dipole correction, and relaxed. The change in the work of separation is the guest's energy on the faces less that in its lowest form at the interface (Rice and Wang's measure), so a positive one strengthens it and a negative one embrittles it. This is ideal brittle parting, with no plasticity, and it matters only as far as the guest gathers there. r²SCAN relaxed 4 of the potential's forms on the faces. The two materials stay joined at the cell's second interface.", "lab_check": "This sort missed its lab check, of the sign of a guest's effect on adhesion. With the guest in the lowest form that counted on either face, r²SCAN (in some cases r²SCAN+rVV10) had the right sign in 12 of 13 cases where it lowers a measured adhesion, and in 6 of 11 where it raises one (3 of 11 before we found values on oxides' faces unsound, and stopped counting them). With the guest kept on the wire's face those were 9 of 13 and 9 of 11. Most of the measurements are loose, and a bare face can be far more reactive than a real one.", "doubts": ["Some of these results are doubtful; see the notes after them."], "with_the_guest_on_the_face_of_the_wire": {"form": "in place of Cu, in the outermost plane of the face of Cu", "r²SCAN": {"site_without_the_guest": {"neighbours": "9 Cu at a mean 2.52 Å"}, "guest_to_neighbours_A": {"Cu": [2.56, 2.56, 2.56, 2.56, 2.56, 2.56, 2.57, 2.58, 2.58]}, "largest_move_of_the_host_A": 0.08, "guest_Bader_charge_e": -0.7, "change_in_work_function_eV": 0.07, "segregation_energy_eV": -0.17}, "change_in_work_of_separation_eV_per_guest": {"r²SCAN": -0.21, "PBEsol": -0.17, "RPBE": -0.08}, "at_this_coverage": {"r²SCAN": {"J_m2": -0.05, "percent_of_the_clean_work": -1.4}}, "agreement": "The methods agree on the sign. In r²SCAN, PBEsol and RPBE it lowers the work of separation of the interface. They span 0.13 eV, or 62% of the largest."}, "with_the_guest_on_the_face_of_the_other_material": {"form": "added, 2.0 Å beyond the outermost plane of the face of Ru", "r²SCAN": {"guest_to_neighbours_A": {"Ru": [2.53, 2.53, 2.53]}, "largest_move_of_the_host_A": 0.07, "guest_Bader_charge_e": -0.38, "change_in_work_function_eV": -0.38, "segregation_energy_eV": 1.13}, "change_in_work_of_separation_eV_per_guest": {"r²SCAN": 1.09, "PBEsol": 1.16, "RPBE": 0.83}, "at_this_coverage": {"r²SCAN": {"J_m2": 0.24, "percent_of_the_clean_work": 7.4}}, "agreement": "The methods agree on the sign. In r²SCAN, PBEsol and RPBE it raises the work of this parting, which isn't the easiest. They span 0.33 eV, or 28% of the largest."}, "notes_on_the_results": {"doubts": ["The clean Cu parts more easily within itself, so this isn't where the joint would break, and its own atoms may also gain by staying on the other face."]}}, "structure": {"about": "The lowest form at the interface, relaxed in r²SCAN, in Å, from the guest outwards. The interface is normal to z.", "cell": [[8.849, 2.189, 0.0], [-6.32, 6.568, 0.0], [0.0, 0.0, 23.36]], "atoms": "Pt 0.00 0.00 0.00; Cu 1.32 2.19 0.00; Cu -2.55 -0.02 -0.02; Cu -1.22 -0.73 2.12; Cu 2.56 -0.05 0.00; Cu -1.25 2.24 -0.04; Cu 1.24 -2.25 -0.05; Cu 1.29 0.71 -2.11; Cu -1.28 0.72 -2.12; Cu 1.21 -0.80 2.13; Cu -1.29 -2.24 0.02; Cu -0.01 -1.50 -2.11; Cu 0.02 1.52 2.13; Cu -2.46 1.55 1.97; Cu 0.02 2.90 -2.08; Cu -2.54 -1.50 -2.07; Cu 2.53 -1.49 -2.09; Cu 2.60 1.39 2.11; Cu -0.04 -3.08 2.06; Cu -3.66 -0.76 2.07; Cu 2.42 -2.97 1.96; Cu 1.31 3.56 2.09; Cu 3.74 -0.74 2.09; Cu -3.79 2.16 -0.09; Cu 2.54 2.89 -2.09; Cu 3.78 -2.21 -0.03; Ru -0.22 0.29 4.37; Cu -2.52 2.90 -2.11; Cu 0.00 1.43 -4.15; Cu 3.80 0.68 -2.08; Cu -3.79 0.69 -2.11; Cu 1.26 -0.76 -4.15; Cu -1.26 -3.68 -2.07; Cu -1.28 -0.76 -4.15; Cu 1.26 -3.68 -2.11; Cu -2.52 -2.96 2.13; Ru 0.43 -2.21 4.36; Ru 2.33 -0.39 4.37; Cu -5.03 -0.08 -0.04; Cu 2.53 1.43 -4.14; Cu 5.06 -0.05 0.02; Ru -2.14 -1.52 4.35; Cu -2.54 1.43 -4.16; Cu -0.01 -2.94 -4.16; Ru 1.65 2.16 4.36; Ru -0.85 2.84 4.35; Ru -2.78 1.01 4.36; Cu -4.95 1.32 1.96; Cu -1.25 3.62 -4.15; Cu 1.27 3.62 -4.14; Cu 3.80 -0.77 -4.14; Cu 5.07 -1.50 -2.07; Cu -3.80 -0.77 -4.15; Cu -2.53 -2.95 -4.14; Cu 2.53 -2.95 -4.16; Ru 2.98 -2.96 4.36; Cu 4.99 -2.83 2.06; Ru -1.49 -4.03 4.35; Cu -0.02 -0.03 -6.19; Ru -4.68 -0.77 4.36; Ru 0.83 -0.76 6.49; Ru 4.86 -1.15 4.35; Cu -6.30 2.14 -0.03; Cu 1.26 2.17 -6.19; Cu 2.53 -0.04 -6.19; Ru -1.70 -0.04 6.47; Cu -1.27 2.15 -6.21; Cu -5.06 1.43 -4.16; Cu 1.26 -2.22 -6.21; Cu -2.56 -0.04 -6.21; Cu 6.35 -2.21 0.02; Cu -1.28 -2.21 -6.22; Ru 0.20 1.78 6.49; Ru -1.07 -2.59 6.47; Ru -5.31 1.82 4.36; Ru 2.71 1.05 6.49; Ru -2.33 2.51 6.45; Ru 1.46 -3.32 6.45; Ru 3.36 -1.50 6.47; Cu -3.80 2.16 -6.22; Cu 3.80 -2.24 -6.21; Ru -3.61 -1.87 6.47; Ru -4.24 0.69 6.45; Cu 5.04 -0.04 -6.22; Cu -5.07 -0.03 -6.21; Cu 1.25 0.70 -8.20; Cu -1.32 0.66 -8.24; Cu 0.00 -1.50 -8.26; Ru -0.23 0.33 8.64; Cu -0.03 2.87 -8.25; Cu 2.57 -1.50 -8.24; Cu -2.57 -1.50 -8.30; Ru 0.40 -2.23 8.63; Ru 2.30 -0.41 8.65; Ru -2.13 -1.49 8.63; Ru 5.89 -2.23 6.47; Ru 1.68 2.15 8.65; Ru -2.76 1.06 8.60; Cu 2.50 2.94 -8.24; Cu 3.77 0.72 -8.26; Cu -2.54 2.86 -8.29; Cu -6.33 2.18 -6.21; Ru -0.86 2.88 8.63; Cu 6.32 -2.22 -6.22; Cu 1.27 -3.66 -8.29; Cu -3.84 0.71 -8.29; Cu -1.28 -3.66 -8.30; Ru -6.76 1.42 6.47; Ru 2.93 -2.97 8.61; Ru -1.49 -4.05 8.63; Ru -4.65 -0.77 8.63; Cu 5.06 -1.51 -8.30; Ru 4.83 -1.14 8.63; Ru -5.28 1.79 8.60; Cu -0.08 1.30 -10.24; Cu 1.38 -0.75 -10.24; Cu -1.21 -0.88 -10.33; Cu 2.43 1.54 -10.24; Cu -2.56 1.35 -10.37; Cu 0.05 -2.97 -10.35; Ru 0.77 -0.77 10.73; Ru -1.71 0.00 10.74; Ru 0.21 1.83 10.73; Cu 1.11 3.61 -10.33; Cu -1.33 3.56 -10.35; Cu 3.84 -0.64 -10.33; Cu -3.83 -0.70 -10.35; Cu 2.58 -2.93 -10.37; Cu -2.55 -2.95 -10.39; Ru -1.10 -2.58 10.75; Ru 2.74 1.02 10.73; Ru -2.34 2.55 10.73; Ru 1.43 -3.33 10.73; Ru 3.32 -1.52 10.74; Ru -3.60 -1.89 10.75; Ru -4.21 0.68 10.73; Cu -5.13 1.47 -10.37; Ru 5.90 -2.21 10.75; Ru -6.73 1.41 10.74"}, "run_times": ["relaxations with the learned potential PET-MAD, which propose the guest's sites, 3 runs (108 to 139 atoms): 122 to 166 s each on 16 vCPUs (AMD EPYC, Intel Xeon).", "r²SCAN relaxation, 4 runs (108 to 109 atoms): 110 to 1,784 s each on 8 vCPUs (AMD EPYC, Intel Xeon).", "r²SCAN single point, with a search for lower electronic states, in the DFT code, 14 runs (108 to 140 atoms): 41 to 109 s each on one H100.", "PBEsol stresses of the perfect crystal, for its lattice, in the DFT code (1 atoms): 4 s on 16 vCPUs (AMD EPYC).", "PBEsol single point, with a search for lower electronic states, in the DFT code, 2 runs (108 atoms): 552 to 699 s each on 8 vCPUs (AMD EPYC, Intel Xeon).", "RPBE stresses of the perfect crystal, for its lattice, in the DFT code (1 atoms): 5 s on 16 vCPUs (AMD EPYC).", "RPBE single point, with a search for lower electronic states, in the DFT code, 2 runs (108 atoms): 526 to 604 s each on 8 vCPUs (AMD EPYC).", "r²SCAN relaxation, 12 runs (139 atoms): 152 to 634 s each on 16 vCPUs (AMD EPYC, Intel Xeon).", "r²SCAN single point, with a search for lower electronic states, in the DFT code (139 atoms): 1,569 s on 16 vCPUs (AMD EPYC).", "PBEsol single point, with a search for lower electronic states, in the DFT code, 6 runs (139 to 140 atoms): 26 to 36 s each on one H100.", "RPBE single point, with a search for lower electronic states, in the DFT code, 6 runs (139 to 140 atoms): 27 to 44 s each on one H100.", "r²SCAN relaxation, 6 runs (139 to 140 atoms): 18 to 25 s each on one H100."]}